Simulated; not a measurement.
{"series": "On surfaces of AlF₃, CCl₄ hands one Cl to a metal atom, and leaves with one of the surface's halogen atoms", "what_changes": "the face or the site", "about": "These values are gathered from the members' own records, and the series may have further members that aren't given here. A pair of members is compared in the methods that have both. The methods disagree on it if two put it in opposite orders, each by more than any stated margin, and it's otherwise too close to tell if one is within that margin. Signs are counted likewise. A percentage is null where the mean size is within the margin. Agreement between methods doesn't show that they're right.", "quantities": [{"quantity": "the barrier from the lowest earlier minimum on the surface to the saddle, in eV"}, {"quantity": "the largest rise on the whole way from the reactants to the products, any desorption included, in eV"}, {"quantity": "the saddle's energy from the gas, in eV"}, {"quantity": "the adsorption energy, in eV", "methods_and_checks": ["A model of a step in thermal atomic layer etching. Materials and reagents are varied systematically, so this pair needn't be a known or workable etch. A star marks what is bound to the surface. Each gas is the one written molecule, though some would condense or form dimers, as those of Al and Ga do strongly. Plane-wave PAW DFT on slabs in the DFT code, with no zero-point terms. A learned potential proposed the structures, r²SCAN+rVV10 converged them, and any other method is a single point on those. This sort missed our check against the temperatures at which chlorosilanes begin to exchange Cl for F on fluoride powders, which tests only an order. Over 14 cases, the path's highest point over the free reagent in r²SCAN+rVV10 put 16 of 22 like pairs (73%) in the measured order, where the mark was 75% and chance gives 50%. No other reagent or sort of surface was tested. Si(CH₃)₄, which doesn't react, lay above SiCl₄ on 5 of the 5 fluorides that have both values, where the mark was 5 of 6. No single step's measured barrier was found. RPBE has no dispersion term, so can put a state that dispersion binds, as it does a large adsorbed molecule, far too high. The methods' agreement is therefore also counted without it. A search with twice the effort and another seed led DFT to a highest saddle or a product over 0.1 eV lower in 8 of 28 repeated cases (by up to 1.19 eV), and to another sort of outcome in 3. On bare oxides alone, it found a lower one in 4 of 7. "], "members": [{"member": "α-AlF₃(01-12) at its fivefold site", "note": "F* + CCl₄ → Cl* + CFCl₃. Once the gas had left, the ligand moved to another atom. Its own record lists a doubt.", "r²SCAN+rVV10": -0.69, "HSE06-D3(BJ)": -0.56, "rev-vdW-DF2": -0.51, "RPBE": 0.39}, {"member": "α-AlF₃(01-12) at its sixfold site", "note": "F* + CCl₄ → Cl* + CFCl₃. Its own record lists a doubt.", "r²SCAN+rVV10": -0.69, "HSE06-D3(BJ)": -0.56, "rev-vdW-DF2": -0.51, "RPBE": 0.4, "ωB97M-V": -0.62}, {"member": "α-AlF₃(01-12) with one added AlF₃ unit", "note": "F* + CCl₄ → Cl* + CFCl₃. Its own record lists a doubt.", "r²SCAN+rVV10": -0.73, "HSE06-D3(BJ)": -0.61, "rev-vdW-DF2": -0.54, "RPBE": 0.44, "ωB97M-V": -0.68}], "agreement": {"margin": 0.03, "all methods but RPBE": {"on_each_member's_sign": {"agree": 3, "disagree": 0}, "on_each_pair's_order": {"agree": 0, "disagree": 0, "too_close_to_tell": 3}}, "all methods": {"on_each_member's_sign": {"agree": 0, "disagree": 3}, "on_each_pair's_order": {"agree": 0, "disagree": 2, "too_close_to_tell": 1}}, "HSE06-D3(BJ) against r²SCAN+rVV10": {"on_each_member's_sign": {"agree": 3, "disagree": 0}, "on_each_pair's_order": {"agree": 2, "disagree": 0, "too_close_to_tell": 1}, "mean_difference": 0.127, "mean_absolute_difference_as_percent_of_the_mean_size": 18.0, "mean_absolute_difference_in_changes_between_members_as_percent_of_their_mean_size": null}, "rev-vdW-DF2 against r²SCAN+rVV10": {"on_each_member's_sign": {"agree": 3, "disagree": 0}, "on_each_pair's_order": {"agree": 0, "disagree": 0, "too_close_to_tell": 3}, "mean_difference": 0.183, "mean_absolute_difference_as_percent_of_the_mean_size": 26.1, "mean_absolute_difference_in_changes_between_members_as_percent_of_their_mean_size": null}, "ωB97M-V against r²SCAN+rVV10": {"on_each_member's_sign": {"agree": 2, "disagree": 0}, "on_each_pair's_order": {"agree": 1, "disagree": 0}, "mean_difference": 0.06, "mean_absolute_difference_as_percent_of_the_mean_size": 8.5, "mean_absolute_difference_in_changes_between_members_as_percent_of_their_mean_size": 50.0}, "RPBE against r²SCAN+rVV10": {"on_each_member's_sign": {"agree": 0, "disagree": 3}, "on_each_pair's_order": {"agree": 0, "disagree": 2, "too_close_to_tell": 1}, "mean_difference": 1.11, "mean_absolute_difference_as_percent_of_the_mean_size": 158.3, "mean_absolute_difference_in_changes_between_members_as_percent_of_their_mean_size": null}}}, {"quantity": "the reaction energy, in eV", "methods_and_checks": ["A model of a step in thermal atomic layer etching. Materials and reagents are varied systematically, so this pair needn't be a known or workable etch. A star marks what is bound to the surface. Each gas is the one written molecule, though some would condense or form dimers, as those of Al and Ga do strongly. Plane-wave PAW DFT on slabs in the DFT code, with no zero-point terms. A learned potential proposed the structures, r²SCAN+rVV10 converged them, and any other method is a single point on those. This sort missed our check against the temperatures at which chlorosilanes begin to exchange Cl for F on fluoride powders, which tests only an order. Over 14 cases, the path's highest point over the free reagent in r²SCAN+rVV10 put 16 of 22 like pairs (73%) in the measured order, where the mark was 75% and chance gives 50%. No other reagent or sort of surface was tested. Si(CH₃)₄, which doesn't react, lay above SiCl₄ on 5 of the 5 fluorides that have both values, where the mark was 5 of 6. No single step's measured barrier was found. RPBE has no dispersion term, so can put a state that dispersion binds, as it does a large adsorbed molecule, far too high. The methods' agreement is therefore also counted without it. A search with twice the effort and another seed led DFT to a highest saddle or a product over 0.1 eV lower in 8 of 28 repeated cases (by up to 1.19 eV), and to another sort of outcome in 3. On bare oxides alone, it found a lower one in 4 of 7. "], "members": [{"member": "α-AlF₃(01-12) at its fivefold site", "note": "F* + CCl₄ → Cl* + CFCl₃. Once the gas had left, the ligand moved to another atom. A first search with the ligand held on the reacting atom put it 0.6 eV higher in r²SCAN+rVV10. Its own record lists a doubt.", "r²SCAN+rVV10": 0.09, "HSE06-D3(BJ)": 0.07, "rev-vdW-DF2": 0.18, "RPBE": 0.2}, {"member": "α-AlF₃(01-12) at its sixfold site", "note": "F* + CCl₄ → Cl* + CFCl₃. Its own record lists a doubt.", "r²SCAN+rVV10": 0.09, "HSE06-D3(BJ)": 0.07, "rev-vdW-DF2": 0.18, "RPBE": 0.2, "ωB97M-V": 0.1}, {"member": "α-AlF₃(01-12) with one added AlF₃ unit", "note": "F* + CCl₄ → Cl* + CFCl₃. Its own record lists a doubt.", "r²SCAN+rVV10": 0.05, "HSE06-D3(BJ)": 0.04, "rev-vdW-DF2": 0.15, "RPBE": 0.08, "ωB97M-V": 0.07}], "agreement": {"margin": 0.03, "all methods but RPBE": {"on_each_member's_sign": {"agree": 3, "disagree": 0}, "on_each_pair's_order": {"agree": 0, "disagree": 0, "too_close_to_tell": 3}}, "all methods": {"on_each_member's_sign": {"agree": 3, "disagree": 0}, "on_each_pair's_order": {"agree": 0, "disagree": 0, "too_close_to_tell": 3}}, "HSE06-D3(BJ) against r²SCAN+rVV10": {"on_each_member's_sign": {"agree": 3, "disagree": 0}, "on_each_pair's_order": {"agree": 0, "disagree": 0, "too_close_to_tell": 3}, "mean_difference": -0.0167, "mean_absolute_difference_as_percent_of_the_mean_size": 21.7, "mean_absolute_difference_in_changes_between_members_as_percent_of_their_mean_size": null}, "rev-vdW-DF2 against r²SCAN+rVV10": {"on_each_member's_sign": {"agree": 3, "disagree": 0}, "on_each_pair's_order": {"agree": 0, "disagree": 0, "too_close_to_tell": 3}, "mean_difference": 0.0933, "mean_absolute_difference_as_percent_of_the_mean_size": 121.7, "mean_absolute_difference_in_changes_between_members_as_percent_of_their_mean_size": null}, "ωB97M-V against r²SCAN+rVV10": {"on_each_member's_sign": {"agree": 2, "disagree": 0}, "on_each_pair's_order": {"agree": 0, "disagree": 0, "too_close_to_tell": 1}, "mean_difference": 0.015, "mean_absolute_difference_as_percent_of_the_mean_size": 21.4, "mean_absolute_difference_in_changes_between_members_as_percent_of_their_mean_size": 25.0}, "RPBE against r²SCAN+rVV10": {"on_each_member's_sign": {"agree": 3, "disagree": 0}, "on_each_pair's_order": {"agree": 2, "disagree": 0, "too_close_to_tell": 1}, "mean_difference": 0.0833, "mean_absolute_difference_as_percent_of_the_mean_size": 108.7, "mean_absolute_difference_in_changes_between_members_as_percent_of_their_mean_size": null}}}]}